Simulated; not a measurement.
{"formula": "Cu3AsS4", "space_group": "P-43m", "property": "dilute substitutional solute", "of": {"solute": "Sn"}, "method": {"name": "r²SCAN supercell, relaxed in a fixed cell and corrected for its strain", "program": "dft", "known_error": "In pure non-magnetic metals, plain r²SCAN missed 22 measured heats of solution by 0.13 eV on average and up to 0.5, 32 changes of volume by 0.6 Å³ and up to 3.8, with transition metals' the worst, and 18 bindings with a vacancy by 0.07 eV and up to 0.2, and all three heats at saturation were 0.3 to 0.7 eV too high; no compound was checked."}, "notes": ["One atom of Sn took the place of one of As or Cu or S in a supercell of 64 atoms that repeats every 10.5 Å, and the atoms were relaxed in the fixed cell. Each of three unlike sites was calculated.", "The remaining notes are on the crystal's structure and ground state.", "A real form can lie above another if it is made at high pressure or temperature. DFT can also misrank two forms, as r²SCAN puts rutile above anatase, and hcp Co above bcc.", "r²SCAN puts Cu's and Ag's filled d levels too high, so such a compound's gap is typically 0.6 to 1.1 eV too narrow, and can close."], "structure": {"cell": {"a": 5.259}, "sites": [["Cu", "3c", 0, 0.5, 0.5], ["As", "1a", 0, 0, 0], ["S", "4e", 0.2525, 0.2525, 0.2525]], "relaxed_in": "r²SCAN", "starting_structure": "a calculated one from the Materials Project"}, "values": {"replaces": "As", "heat_of_solution_from_its_element_eV": -2.02, "chemical_potential_of_the_replaced_atom_for_that_heat_from_its_element_eV": -0.7, "heat_of_solution_at_saturation_eV": -0.29, "change_of_volume_Å3_per_solute_atom": 7.6}, "ground_state": {"method": "r²SCAN", "program": "dft", "energy_above_hull_meV_per_atom": 37, "magnetic_order": "none"}, "notes_on_the_results": {"notes": ["Its heat of solution on As is −2.02 eV, counted from grey Sn (space group Fd-3m), so dissolving it gives off heat. By these energies the host lies above a mixture of other phases, and so can't grow in equilibrium. The conditions that those would set stand in for its growth, with a chemical potential, counted from the element at 0 K, of −0.70 eV for As. The heat would be 0.42 eV on Cu and 1.23 eV on S. At saturation the heat on As is −0.29 eV, with chemical potentials, counted from the elements at 0 K, of −1.73 eV for Sn and −0.70 eV for As, in equilibrium with elemental S, solid Cu₉As₄S₁₂ (structure by analogy), solid CuS from our own calculations and solid Cu₃SnS₄ from Alexandria. That heat depends on how stable solid Cu₉As₄S₁₂, solid CuS and solid Cu₃SnS₄ really are, for which only a predicted structure was used. With little or no cost even then, it may dissolve far beyond the dilute limit, or form a compound that isn't listed. The host lies 37 meV per atom above its competing phases of other formulas, and is taken as level with them for the chemical potentials, which is a convention: setting them by the host and some of those phases could move a heat by many times that much. r²SCAN puts grey tin about 0.1 eV too low beside the metal, which raises a heat that is counted from it.", "With the Sn on As, relaxing moves the nearest atoms: 4 S by 0.13 Å outwards. The Sn stays on the site, and as nearest neighbours has 4 S at 2.43 Å. By the cell's stress and the host's bulk modulus, each atom of Sn would swell the crystal by 7.6 Å³, or 42% of a mean atom's volume. This state has no moments, and no run started with one on the solute.", "On Cu the Sn would change the volume by +30.5 Å³, and has 4 S at 2.41 Å. On S it would change the volume by +17.7 Å³, and has 3 Cu at 2.60 Å and 1 As at 2.77 Å.", "No site between the atoms was calculated. Each cell was relaxed again after the Sn had been pushed 0.3 Å off its place, so that no symmetry could hold it. That gained no more than 0.02 eV. A lower form may still have been missed. Zero-point motion and the entropy of vibrations are left out.", "The remaining notes are on the crystal's structure and ground state.", "Another structure of this formula, one built by analogy with a form of Cu₃SbS₄, in space group I-42m, lies 14 meV per atom below the crystal."]}, "run_times": {"this_property": ["Choice of a supercell: 2 s on 16 vCPUs (AMD EPYC).", "r²SCAN single point (8 atoms, 1,024 k-points): 18 s on 4 vCPUs (Intel Xeon 6975P-C).", "r²SCAN single point, 2 runs (8 atoms, 1,024 k-points): 12 to 19 s each on 4 vCPUs (AMD EPYC).", "r²SCAN single point, 6 runs (64 atoms): from 35 s (3×3×3 k-mesh, spin-polarised) to 81 s (128 k-points) on 16 vCPUs (AMD EPYC), summing to 6.1 min.", "r²SCAN relaxation in a fixed cell, 9 runs (64 atoms, 3×3×3 k-mesh): from 26 s (4 steps) to 2.2 min (5 steps) on 16 vCPUs (AMD EPYC), summing to 10 min.", "Together these used 4.5 vCPU-hours.", "Its runs, timed or not, include those on the perfect crystal, but not any shared ones behind its elements' energies and its competing phases."]}}